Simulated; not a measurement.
{"formula": "LiLa2VO6", "space_group": "P-1", "property": "band gap", "method": {"name": "HSE06, without phonons or spin–orbit coupling, but for the values that name the coupling", "program": "dft"}, "notes": ["Coordinates of k are in the reciprocal axes of the conventional cell."], "values": {"band_gap_eV": 4.47, "gap_type": "indirect, but nearly direct", "valence_top_at": "zone-boundary point k = (0.5, 0, 0)", "conduction_bottom_at": "zone-boundary point k = (0, 0.5, 0)", "least_direct_gap_eV": 4.48, "least_direct_gap_at": "zone-boundary point k = (0.5, 0, −0.5)", "band_gap_with_spin_orbit_eV": 4.46}, "structure": {"cell": {"a": 5.822, "b": 5.81, "c": 8.52, "alpha": 98.07, "beta": 100.77, "gamma": 92.75}, "sites": [["Li", "2i", 0.1648, 0.1644, 0.5003], ["La", "2i", 0.2098, 0.475, 0.8511], ["La", "2i", 0.2951, 0.0393, 0.1498], ["V", "2i", 0.2903, 0.6787, 0.4394], ["O", "2i", 0.0045, 0.7497, 0.9978], ["O", "2i", 0.0746, 0.8569, 0.3668], ["O", "2i", 0.1721, 0.4017, 0.3591], ["O", "2i", 0.3435, 0.7261, 0.6441], ["O", "2i", 0.4737, 0.2405, 0.6387], ["O", "2i", 0.4934, 0.248, 0.9929]], "relaxed_in": "r²SCAN", "starting_structure": "a measured one from the Crystallography Open Database"}, "ground_state": {"method": "r²SCAN", "program": "dft", "energy_above_hull_meV_per_atom": 0, "band_gap_eV": 3.32, "magnetic_order": "none"}, "notes_on_the_results": {"notes": ["The gap with spin–orbit coupling is HSE06's, less the 0.01 eV that the coupling takes from the gap in r²SCAN on this structure."], "on_the_method": {"known_error": "In our tests on 35 oxides of early transition metals to which it gave over 4 eV, HSE06's gap was always wider than the measured one, mostly an edge of absorption, by 1.0 eV on average."}}, "run_times": {"this_property": ["HSE06 single point with band energies (20 atoms, 24 k-points, bands at 6 k-points): 36 s on 16 vCPUs (AMD EPYC).", "r²SCAN+SOC single point with band energies (20 atoms, 36 k-points, with a search for the band edges over many further k-points): 23 s on 16 vCPUs (AMD EPYC).", "Together these used 16 vCPU-minutes.", "Of these, the runs added for a study of the band edges with spin–orbit coupling (methods run: r²SCAN+SOC) used 6.1 vCPU-minutes.", "A calculation may also rest on runs that weren't added for it."]}}